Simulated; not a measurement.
{"formula": "InPuCl4", "space_group": "C2/c", "property": "effective masses", "method": {"name": "r²SCAN+rVV10 without spin–orbit coupling or phonons, as the bare bands' conductivity masses, averaged over each edge's carriers at 300 K", "program": "The DFT code and BoltzTraP2 26.3.1"}, "notes": ["A carrier's mass is the harmonic mean over directions.", "The distance to the next band is the least at one k-point, among the states within 0.1 eV of the edge.", "A density-of-states mass is that of one band with both spins which would hold as many carriers.", "The moments are held in their order, which a real crystal may have lost at 300 K. Another order, even of nearly the same energy, can halve or double a heavy mass.", "Values are capped at 50 mₑ. A heavier mass is only rough, and the interpolation's noise can make it far too light.", "In reality an actinide's 5f bands are much changed by spin–orbit coupling and by correlation, which are left out, so the figures for any edge that is made of them are only a rough guide.", "Coordinates of k are in the reciprocal axes of the conventional cell.", "The remaining notes are on the crystal's structure and ground state.", "A partly filled 5f shell has several states in r²SCAN, and a calculation can end in one that is up to 0.1 eV per atom above the lowest, with another gap and another ranking of the magnetic orders.", "r²SCAN puts the filled 5f levels of plutonium too high and the empty ones too low, so the real gap may be much wider than r²SCAN's, as it was by 1.5 to 2 eV in our tests of three dioxides.", "With spin–orbit coupling a gap in r²SCAN+rVV10 is usually too narrow, so it needn't be nearer the real one than the gap without.", "r²SCAN+rVV10 can choose the wrong magnetic order, or give one to a crystal that really has none."], "caution": "Some of these results are doubtful; see the notes after them.", "values": {"electron_mass_mₑ": 8.8, "electron_masses_by_direction_mₑ": {"along b": 5.8, "at 2° from c": 7.1, "at 2° from the normal to the bc plane": 36}, "electron_density_of_states_mass_mₑ": 5.0, "effective_density_of_conduction_states_at_300_K_per_cm3": 2.8e+20, "conduction_bottom_at": "Γ", "distance_to_the_next_conduction_band_of_its_spin_eV": 0.03, "distance_to_the_conduction_bottom_of_the_other_spin_eV": 1.65, "hole_mass_mₑ": "over 50", "hole_masses_by_direction_mₑ": {"along b": "over 50", "at 2° from c": "over 50", "at 2° from the normal to the bc plane": "over 50"}, "hole_density_of_states_mass_mₑ": 29, "effective_density_of_valence_states_at_300_K_per_cm3": 3.9e+21, "valence_top_at": "zone-boundary point k = (1, 0, 0)", "distance_to_the_next_valence_band_of_its_spin_eV": 0.0, "distance_to_the_valence_top_of_the_other_spin_eV": 0.75}, "structure": {"cell": {"a": 16.314, "b": 6.6, "c": 7.145, "beta": 108.56}, "sites": [["In", "4e", 0, 0.259, 0.25], ["Pu", "4c", 0.25, 0.25, 0], ["Cl", "8f", 0.0956, 0.0926, 0.9722], ["Cl", "8f", 0.1845, 0.4103, 0.6299]], "relaxed_in": "r²SCAN+rVV10", "starting_structure": "a calculated one from the Alexandria database"}, "ground_state": {"method": "r²SCAN+rVV10", "program": "dft", "energy_above_hull_meV_per_atom": 61, "magnetic_order": "ferromagnetic", "kind_of_order_is_decided_in_this_method": false}, "notes_on_the_results": {"notes": ["The valence band comes within 0.02 eV of its top at Γ too.", "Holes, whose edge lies at the zone-boundary point k = (1, 0, 0): 860 mₑ along b, 1200 at 2° from c and 7300 at 2° from the normal to the bc plane, with a harmonic mean of 1400. Their band comes within 0.02 eV of that edge at Γ, where the gap counts as direct. Their density-of-states mass, that of one band with both spins which would hold as many carriers as all their valleys do, is 28.7 mₑ. At the edge's own wavevector, the next band of its spin lies 0.01 eV lower. Among the states within 0.1 eV of the edge, that vertical distance falls to zero. The other spin's edge lies about 0.75 eV lower.", "The gap of these bands, 0.94 eV, is well under HSE06's, 2.81, so their edges may be other states than the real ones, or have other shapes.", "The remaining notes are on the crystal's structure and ground state.", "The ground state's moments on plutonium are the spins alone, without the orbital moments that spin–orbit coupling brings. The real moments on plutonium, and their order, may be quite different, or they may vanish.", "The magnetic order is undecided, since the lowest states are too close to rank with confidence."], "on_the_method": {"known_error": "We have no test on magnets or on bands as narrow as its electrons' and holes', whose masses depend strongly on the functional, and whose real carriers often hop as small polarons."}}, "run_times": {"this_property": ["r²SCAN+rVV10 single point with band energies, 5 runs (12 atoms, 128 k-points, spin-polarised): from 64 s (bands at 57 k-points) to 3.7 min (bands at 320 k-points) on 16 vCPUs, summing to 13 min.", "BoltzTraP2, band interpolation and Boltzmann transport (12 atoms, 11 bands, 304 irreducible k-points): 5 s on 4 vCPUs (AMD EPYC).", "Together these used 3.3 vCPU-hours."]}}